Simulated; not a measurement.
{"formula": "In2TeCl", "space_group": "Pmmn", "property": "relaxed structure and formation energy", "method": {"name": "r²SCAN+rVV10", "program": "dft"}, "notes": ["A learned potential took the relaxation's first steps, and DFT finished it. No distortion of lower symmetry was looked for, except any that an order of spins or orbitals brings, so the crystal may be unstable against one.", "The values with spin–orbit coupling rest on a further run, with no atom moved. All the others leave it out.", "The hull is built from a list of measured and predicted phases of these elements, in the same method. Most of those were relaxed by a learned potential and then loosely by DFT, which in a few left the potential's cell as it was.", "The states at the Fermi level are averaged over about 0.1 eV.", "A label such as In1 counts that element's sites, in the structure's order.", "The formation energy is relative to fcc In, trigonal Te and Cl₂ molecules.", "Our list of phases has no other structure of this formula, so none was compared."], "values": {"formation_energy_eV_per_atom": -0.626, "energy_above_hull_meV_per_atom": 99, "cohesive_energy_eV_per_atom": 2.9, "band_gap_eV": 0.0, "states_at_fermi_level_per_eV_per_atom": 0.23, "unenhanced_sommerfeld_coefficient_mJ_per_K2_per_mol_of_atoms": 0.54, "density_g_per_cm3": 5.42, "volume_Å3_per_atom": 30.09, "magnetic_order": "none", "formation_energy_with_spin_orbit_eV_per_atom": -0.619, "band_gap_with_spin_orbit_eV": 0.0, "states_at_fermi_level_with_spin_orbit_per_eV_per_atom": 0.23, "dimensions_of_bonding": 3, "is_polar": false, "nearest_neighbours_Å": {"In–Te": 2.98, "In–Cl": 2.99}, "neighbours": {"In1": "4 Te (2 at 2.98 and 2 at 3.13 Å) and 2 Cl at 2.99 Å [InTe₄Cl₂ octahedron, angles 84 to 99°]", "In2": "4 Cl (2 at 3.06 and 2 at 3.38 Å) and 2 Te at 3.27 Å", "Te": "6 In (2 at 2.98, 2 at 3.13 and 2 at 3.27 Å)", "Cl": "6 In (2 at 2.99, 2 at 3.06 and 2 at 3.38 Å)"}, "lowest_mixture_of_other_formulas": [{"formula": "In7Cl9", "space_group": "Pa-3", "share_of_atoms": 0.444, "formation_energy_eV_per_atom": -1.137, "structure_is_from": "the Materials Project"}, {"formula": "In4Te3", "space_group": "Pnnm", "share_of_atoms": 0.389, "formation_energy_eV_per_atom": -0.377, "structure_is_from": "the Materials Project"}, {"formula": "InTe", "space_group": "R3m", "share_of_atoms": 0.167, "formation_energy_eV_per_atom": -0.439, "structure_is_by_analogy": true}], "energy_above_that_mixture_meV_per_atom": 99}, "structure": {"origin_choice": 2, "cell": {"a": 4.545, "b": 5.918, "c": 8.95}, "sites": [["In", "2a", 0.25, 0.25, 0.0984], ["In", "2a", 0.25, 0.25, 0.5956], ["Te", "2b", 0.25, 0.75, 0.142], ["Cl", "2b", 0.25, 0.75, 0.684]], "relaxed_in": "r²SCAN+rVV10", "before_relaxation": {"source": "a calculated one from the Alexandria database", "space_group": "Pmmn", "origin_choice": 2, "cell": {"a": 4.693, "b": 6.003, "c": 9.181}, "sites": [["In", "2a", 0.25, 0.25, 0.0948], ["In", "2a", 0.25, 0.25, 0.5981], ["Te", "2b", 0.25, 0.75, 0.1398], ["Cl", "2b", 0.25, 0.75, 0.678]]}}, "notes_on_the_results": {"notes": ["Through its 4 Te and 2 Cl, In1 shares edges with 12 In, and corners with 6 In (In–Te/Cl–In 165 to 177°). Through its 2 Te and 4 Cl, In2 shares edges with 12 In, and corners with 6 In (In–Cl/Te–In 150 to 177°).", "No moments survive from a start with parallel spins."], "on_the_method": {"known_error": "On compounds with a large volume per atom in our tests, it missed measured formation enthalpies by 0.06 eV per atom and volumes by 1.7% on average. Its competing phases and elements may have used any of our builds. Put on one zero, their energies agreed within 0.13 meV per atom in nine of ten, but about one magnetic run in fifty ended in another state."}}, "run_times": {"relaxation_and_ground_state": ["The learned potential PET-MAD, first guess at the structure, which DFT may not use (8 atoms): 10 s on 4 vCPUs (Intel Xeon).", "r²SCAN+rVV10 single point, 3 runs (8 atoms): from 9 s (140 k-points, light settings) to 17 s (140 k-points, spin-polarised, light settings) on 4 vCPUs (Intel Xeon), summing to 38 s.", "r²SCAN+rVV10 relaxation, 2 runs (8 atoms): 19 s (144 k-points, 11 steps) and 35 s (378 k-points, 9 steps) on 16 vCPUs (Intel Xeon).", "r²SCAN+rVV10 single point with band energies (8 atoms, 180 k-points, bands at 180 k-points): 12 s on 16 vCPUs (Intel Xeon).", "r²SCAN+rVV10 single point with density of states (8 atoms, 108 k-points, 864-point k-mesh for the density of states): 7 s on 16 vCPUs (Intel Xeon).", "r²SCAN+rVV10+SOC single point with density of states (8 atoms, 108 k-points, 864-point k-mesh for the density of states): 25 s on 16 vCPUs (Intel Xeon).", "Together these used 29 vCPU-minutes."]}}